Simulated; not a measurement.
{"formula": "BaRuO3", "space_group": "R-3m", "property": "the optical frequencies, with the atoms that move in each", "method": {"name": "lattice dynamics at Γ, starting from the crystal as relaxed in PBE", "program": "our DFT code", "run_in": "PBE", "as_run": ["Our DFT code calculated the vibrations at Γ by perturbation theory in PBE, for the relaxed crystal, in its magnetic order and averaged over that order's domains."], "in_general": "The harmonic frequencies at the zone centre of the primitive cell are calculated in the ground state's own method and magnetic order, for a metal or an insulator. They leave out the longitudinal shift, anharmonicity and the rest of the zone, so they can't show that a crystal is stable. Against 15 or more crystals' measurements, r²SCAN's and HSE06's highest frequency was typically 2 or 3% off, more if soft. Our DFT code gives the force constants, or VASP the forces on displaced atoms, from which our own scripts take them. The scripts impose the crystal's symmetry and the acoustic sum rule, and find the modes.", "caveats": ["The ground state's runs didn't search the filling of the open d or f shell, so a state of lower energy, perhaps with a gap, may have been missed."]}, "notes": ["Our DFT code calculated the vibrations at Γ by perturbation theory in PBE, for the relaxed crystal, in its magnetic order and averaged over that order's domains."], "structure": {"cell": {"a": 5.79, "c": 21.845}, "sites": [["Ba", "3a", 0, 0, 0], ["Ba", "6c", 0, 0, 0.22], ["Ru", "3b", 0, 0, 0.5], ["Ru", "6c", 0, 0, 0.3833], ["O", "9e", 0.5, 0, 0], ["O", "18h", 0.1551, 0.8449, 0.5589]], "relaxed_in": "PBE", "starting_structure": "a calculated one from the Materials Project"}, "values": {"lowest_optical_vibration_at_Γ_in_cm⁻¹": 49, "highest_vibration_at_Γ_without_the_longitudinal_shift_in_cm⁻¹": 615}, "notes_on_the_results": {"notes": ["Optical vibrations at Γ in cm⁻¹, each with the element that has the largest share of its kinetic energy: 49 (×2, 59% O), 53 (59% Ba), 69 (92% Ba), 75 (99% Ba), 89 (×2, 97% Ba), 101 (×2, 68% Ba), 107 (×2, 63% Ba), 160 (100% O), 164 (100% O), 178 (×2, 59% Ru), 219 (76% Ru), 223 (×2, 54% Ru), 273 (78% Ru), 282 (86% O), 292 (100% O), 296 (×2, 76% O), 296 (×2, 91% O), 334 (×2, 88% O), 397 (×2, 93% O), 408 (×2, 95% O), 414 (80% O), 417 (75% O), 510 (×2, 90% O), 517 (×2, 77% O), 530 (80% O), 591 (98% O), 596 (×2, 97% O), 615 (99% O).", "Each element's frequency in cm⁻¹, if one of its atoms moved in every primitive cell, all in step, with the other atoms held, as a root mean square over sites and directions: Ba 83, Ru 273 and O 394. The root mean square of all the frequencies at Γ, with the three acoustic ones as zero, is 331 cm⁻¹."]}, "run_times": {"this_calculation": ["Our DFT code, PBE DFPT Γ-point phonons with their ground state (15 atoms, 500 k-points, spin-polarised): 71 min on 16 vCPUs (AMD EPYC)."]}}